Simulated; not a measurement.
{"formula": "AgV6O15", "space_group": "P-1", "property": "band gap", "method": {"name": "HSE06, without phonons or spin–orbit coupling", "program": "dft", "known_error": "In our tests HSE06 and r²SCAN disagreed on which magnets are half-metals, as on Co₂MnSi and Co₂FeSi, and we have no test of one spin's gap against measurement."}, "notes": ["HSE06 exaggerates a metal's splitting of the spins, and can make a half-metal of one that really has no such gap, or no moments.", "The calculation keeps the crystal's symmetry, so it could miss a gap that needs orbitals or charges to order, or atoms to pair.", "The remaining notes are on the crystal's structure and ground state.", "r²SCAN+U can choose the wrong magnetic order, or give one to a crystal that really has none."], "caution": "The crystal's structure or ground state is in some doubt; see the notes after the results.", "structure": {"cell": {"a": 7.174, "b": 7.91, "c": 10.066, "alpha": 70.26, "beta": 90.02, "gamma": 76.86}, "sites": [["Ag", "2i", 0.2495, 0.0021, 0.4031], ["V", "2i", 0.079, 0.6773, 0.896], ["V", "2i", 0.1052, 0.5781, 0.5887], ["V", "2i", 0.1914, 0.2351, 0.8804], ["V", "2i", 0.3079, 0.7685, 0.1156], ["V", "2i", 0.394, 0.4233, 0.4099], ["V", "2i", 0.4183, 0.3206, 0.1052], ["O", "2i", 0.0146, 0.876, 0.7763], ["O", "2i", 0.0491, 0.7993, 0.5247], ["O", "2i", 0.0666, 0.7322, 0.0746], ["O", "2i", 0.1179, 0.5285, 0.776], ["O", "2i", 0.1285, 0.4859, 0.426], ["O", "2i", 0.1575, 0.3758, 0.0546], ["O", "2i", 0.1957, 0.2191, 0.7277], ["O", "2i", 0.2501, 1.0003, 0.0011], ["O", "2i", 0.3058, 0.7784, 0.2723], ["O", "2i", 0.3418, 0.6371, 0.9403], ["O", "2i", 0.3706, 0.5173, 0.5724], ["O", "2i", 0.3826, 0.47, 0.2231], ["O", "2i", 0.4327, 0.2681, 0.9253], ["O", "2i", 0.4489, 0.202, 0.4748], ["O", "2i", 0.4546, 0.1215, 0.2238]], "relaxed_in": "r²SCAN+U (U = 1 eV on V)", "starting_structure": "a calculated one from the Materials Project"}, "values": {"band_gap_eV": 0.0, "gap_of_one_spin_eV": 2.91, "sizes_of_the_largest_moments_within_atomic_spheres_μB": {"V": 0.29}}, "ground_state": {"method": "r²SCAN+U", "program": "dft", "energy_above_hull_meV_per_atom": 4, "band_gap_eV": 0.0, "magnetic_order": "ferromagnetic", "kind_of_order_is_decided_in_this_method": false}, "notes_on_the_results": {"notes": ["It is a half-metal in HSE06: the minority spin has a gap of 2.91 eV, with the Fermi level about 2.1 eV above the gap's lower edge.", "In r²SCAN+U it is a half-metal too.", "The remaining notes are on the crystal's structure and ground state.", "The magnetic order is undecided, since the lowest states are too close to rank with confidence.", "The ground state's Fermi level lies about 0.5 eV above a gap of about 0.8 eV, with 2 electrons between them for every 44 atoms.", "The crystal comes out as a metal with its U, which suits insulators: a U favours moments, and an order of charges or orbitals that would open a gap can be missed."]}, "run_times": {"this_property": ["HSE06 single point with band energies, 2 runs (44 atoms, 24 k-points, bands at 11 k-points, spin-polarised): 4.1 to 6.4 min each on 32 vCPUs (Intel Xeon).", "PBEsol+U single point, 2 runs (44 atoms, 8 k-points, spin-polarised): 34 to 84 s each on 4 vCPUs (Intel Xeon).", "PBEsol+U search for the lowest filling of the orbitals (44 atoms, 8 k-points, spin-polarised, light settings): 7.0 min on 16 vCPUs (Intel Xeon).", "Together these used 7.6 vCPU-hours."]}}